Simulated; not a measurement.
{"material": "amorphous SiO₂/largely crystalline HfO₂ with an oxide layer of 75% Mg and 25% W", "family": "dipole layers between amorphous silica and largely crystalline hafnia", "design": {"dopant": "Mg", "codopant": "W", "share": 25}, "added_cations_1e14_per_cm2": {"Mg": 5.44, "W": 1.81}, "method": "Learned potentials made this structure. NEP89 quenched the two films, and PET-MAD relaxed them, and then, with every mass set to 25 u, melted the middle of the stack at 5000 K, held it at 3200 K for 4.5 ps, cooled it to 1400 K in 9 ps and then to 100 K, and relaxed it. r²SCAN at 500 eV (PAW, Γ point, dipole correction) then relaxed it for up to 12 steps, towards 0.12 eV/Å. Atoms tagged 0 stayed where the potentials put them, and those tagged 2 moved as one body. The undoped stacks' and crystalline oxides' values were calculated beforehand in the DFT code, with the same PAW files. A threshold shift is the vacuum step of a blank, which is the same stack with a layer of HfO₂, less this stack's.", "check_against_measurements": "This method missed its check: for six elements, differences between mean shifts were 0.32 V off, where 0.25 was allowed and predicting no change gives 0.44. That supports a large change's direction, and not its size. The other quantities are unchecked. No measured shift was compared for W.", "limits": "There is no silicon channel, gate metal or fixed charge, and the layer was put at the interface by hand. The potentials have no explicit long-range electrostatics. PET-MAD's energies favour large dipoles more than r²SCAN's do, so it probably exaggerates differences between layers. The slab's free faces can set its gap. The melt's height is fixed by an assumed volume for each oxide, which the added thickness mostly repeats.", "note": "This is one small glass. Its step scatters from glass to glass by 0.6 to 1.2 V, depending on the layer, so only the mean of many is a prediction. A state's shares are as the DFT code divides it among the atoms, and another division would give other shares.", "zero_of_the_shifts": "The blank only adds HfO₂ to HfO₂, which should shift nothing, yet its vacuum step lies 0.26 ± 0.05 V from that of the stack with no layer, for an unknown cause. So the zero of these shifts is unsure by about that much, and those from the blank were mostly more negative than the measured ones. This layer's mean shift is negative from the blank and positive from the stack with no layer, so the calculation doesn't show which way it moves a threshold.", "threshold_shift_of_all_cells_V": {"mean": -0.252, "standard_error": 0.067, "cells": 127, "mean_from_the_stack_with_no_layer": 0.016}, "r2SCAN": {"vacuum_step_hafnia_less_silica_eV": -3.098, "slab_gap_eV": 3.021, "highest_filled_state_shares": {"O": 0.94, "Si": 0.04, "Hf": 0.01, "Mg": 0.01, "W": 0.0}, "lowest_empty_state_shares": {"O": 0.42, "Si": 0.01, "Hf": 0.1, "Mg": 0.01, "W": 0.45}, "threshold_shift_V": 1.24, "largest_force_left_eV_per_angstrom": 0.09, "dopants": {"Mg": {"effective_coordination_number": 4.23, "oxygen_bond_angstrom": 2.01, "share_of_its_oxygens_on_Si": 0.35, "share_of_its_oxygens_on_Hf": 0.5}, "W": {"effective_coordination_number": 4.14, "oxygen_bond_angstrom": 1.815, "share_of_its_oxygens_on_Si": 0.11, "share_of_its_oxygens_on_Hf": 0.44}}, "Si_O_Si_bridges": 43, "oxygens_on_one_Si": 10, "O_O_bonds": 0}, "structure_from_the_learned_potentials": {"cell_angstrom": [10.5, 10.5, 29.0], "elements": "O O Si O Si O O O O O Si Si O O O O O O O Si O O Si O O O O O Si O O O O Si O Si O Si O O Si O O O Si O O O Si O Si Si Si Si Si O O O O O O O O O Si Si Si Si O Si O Si Hf O O O Hf Hf O O O O O O Hf Hf O O O O O O O O O O O O O O O Hf Hf O O Hf Hf O O Hf Hf O O O Hf O O Hf Hf Hf O Hf O O O O O Hf O O Hf Hf O Hf O O O O Hf Hf O O Hf Hf O O Mg Mg O Mg O Mg W O O O O Mg O O Mg W O O", "tags": "00010011011110000011101100110101000001010110010010111111110011111000000011221221212122212111122122222211211112222122112211212112221121111212111211111111111111111111", "positions_angstrom": [[3.497, 2.172, 6.413], [4.709, 10.22, 8.74], [0.591, 2.062, 8.775], [7.382, 2.544, 9.317], [2.102, 1.363, 6.424], [1.678, 7.81, 5.316], [0.92, 2.05, 10.339], [2.877, 3.492, 11.451], [9.574, 1.588, 8.432], [8.789, 0.925, 10.803], [6.796, 3.936, 9.826], [9.39, 4.804, 11.346], [5.48, 3.808, 10.752], [1.025, 2.388, 5.758], [9.637, 4.157, 6.506], [4.038, 8.484, 5.968], [7.383, 0.137, 8.382], [5.687, 0.768, 6.573], [4.604, 7.635, 11.215], [4.086, 4.489, 11.208], [10.292, 5.645, 10.251], [10.448, 8.305, 9.048], [4.612, 1.002, 9.749], [7.963, 4.647, 10.644], [1.365, 6.654, 7.696], [8.922, 6.267, 8.127], [8.614, 7.568, 10.706], [2.329, 7.83, 9.968], [2.509, 8.99, 6.074], [8.099, 10.045, 15.8], [2.26, 10.498, 5.548], [3.243, 1.056, 10.575], [4.19, 7.248, 8.344], [8.236, 1.189, 9.25], [9.948, 6.637, 5.781], [6.011, 10.142, 7.715], [7.526, 5.428, 6.087], [3.771, 7.098, 9.912], [5.747, 3.474, 6.488], [6.47, 10.378, 13.241], [4.978, 2.168, 7.028], [4.375, 5.383, 12.554], [9.729, 3.306, 11.916], [4.911, 2.234, 8.671], [9.001, 5.64, 6.635], [6.744, 6.486, 12.096], [5.216, 6.1, 6.448], [1.629, 1.094, 7.972], [8.852, 1.928, 12.094], [0.963, 3.523, 8.135], [5.221, 6.794, 12.501], [9.549, 6.952, 9.5], [6.085, 1.137, 12.395], [2.185, 2.012, 11.39], [8.233, 7.104, 12.256], [3.629, 5.502, 10.044], [1.692, 1.647, 12.845], [9.439, 1.259, 13.539], [6.573, 4.87, 8.541], [2.074, 9.091, 7.626], [8.277, 8.063, 13.541], [5.818, 0.845, 10.81], [9.233, 5.828, 12.6], [4.814, 1.932, 13.005], [10.01, 5.094, 16.094], [6.244, 4.941, 6.934], [4.938, 7.596, 6.976], [1.471, 7.997, 8.622], [6.199, 8.6, 7.248], [1.042, 6.544, 6.097], [1.518, 5.007, 5.813], [0.704, 3.779, 6.533], [9.93, 9.128, 19.593], [6.707, 2.081, 18.856], [6.344, 6.55, 21.869], [9.844, 4.027, 21.679], [6.197, 3.957, 19.502], [8.093, 5.435, 22.161], [8.089, 9.314, 23.615], [9.503, 2.074, 18.861], [6.343, 4.026, 21.677], [8.15, 4.785, 19.95], [2.843, 6.549, 21.871], [1.395, 2.891, 19.106], [4.592, 5.436, 22.161], [1.092, 0.187, 22.147], [8.096, 6.875, 23.681], [8.12, 10.148, 19.911], [9.842, 1.306, 21.861], [5.356, 7.388, 14.01], [7.061, 7.333, 19.216], [0.063, 6.654, 16.183], [4.626, 5.189, 20.057], [4.59, 9.315, 23.619], [4.593, 6.874, 23.684], [1.038, 5.32, 19.971], [6.34, 9.278, 21.666], [4.591, 4.061, 23.63], [9.843, 6.552, 21.859], [4.591, 1.619, 23.676], [9.843, 9.281, 21.664], [6.344, 8.024, 23.252], [4.759, 2.783, 14.749], [4.567, 0.075, 20.016], [2.843, 9.276, 21.665], [7.964, 6.334, 17.837], [9.965, 3.856, 19.569], [9.992, 4.92, 17.809], [6.252, 10.154, 17.985], [1.092, 5.435, 22.16], [9.843, 8.023, 23.246], [1.094, 4.061, 23.632], [1.092, 1.618, 23.678], [4.302, 2.941, 18.946], [2.843, 8.024, 23.252], [2.842, 1.302, 21.86], [2.422, 5.289, 17.716], [4.809, 1.173, 18.132], [9.843, 2.768, 23.259], [6.342, 2.768, 23.258], [2.839, 0.415, 18.045], [0.986, 6.674, 18.204], [8.091, 4.061, 23.634], [2.469, 8.134, 17.492], [2.841, 4.025, 21.676], [5.424, 1.85, 16.372], [2.983, 3.344, 15.163], [4.591, 0.186, 22.145], [1.088, 6.874, 23.682], [6.342, 1.302, 21.863], [8.013, 0.761, 17.972], [2.891, 4.303, 19.422], [8.092, 1.619, 23.68], [2.872, 9.278, 19.457], [1.0, 0.055, 19.942], [5.988, 4.237, 14.956], [9.592, 7.433, 18.583], [1.091, 9.314, 23.618], [0.898, 1.201, 18.155], [8.092, 0.189, 22.146], [8.467, 1.91, 16.338], [4.366, 8.057, 19.443], [6.107, 8.95, 19.612], [2.842, 2.768, 23.255], [0.533, 1.416, 16.067], [8.458, 4.987, 15.796], [9.234, 7.984, 15.257], [1.338, 2.558, 14.475], [7.324, 2.256, 12.467], [7.252, 3.471, 16.255], [4.923, 6.661, 16.682], [2.34, 5.049, 15.688], [3.716, 7.794, 16.115], [7.558, 7.397, 16.245], [4.52, 9.295, 15.65], [9.895, 10.234, 17.872], [10.448, 9.563, 14.985], [6.523, 9.034, 14.528], [1.244, 8.036, 19.696], [0.557, 4.214, 15.304], [6.356, 6.108, 15.249], [9.535, 0.544, 15.222], [2.721, 6.858, 14.98], [6.7, 4.711, 17.76]]}, "structure_after_r2SCAN": {"cell_angstrom": [10.5, 10.5, 29.0], "elements": "O O Si O Si O O O O O Si Si O O O O O O O Si O O Si O O O O O Si O O O O Si O Si O Si O O Si O O O Si O O O Si O Si Si Si Si Si O O O O O O O O O Si Si Si Si O Si O Si Hf O O O Hf Hf O O O O O O Hf Hf O O O O O O O O O O O O O O O Hf Hf O O Hf Hf O O Hf Hf O O O Hf O O Hf Hf Hf O Hf O O O O O Hf O O Hf Hf O Hf O O O O Hf Hf O O Hf Hf O O Mg Mg O Mg O Mg W O O O O Mg O O Mg W O O", "tags": "00010011011110000011101100110101000001010110010010111111110011111000000011221221212122212111122122222211211112222122112211212112221121111212111211111111111111111111", "positions_angstrom": [[3.497, 2.172, 6.413], [4.709, 10.22, 8.74], [0.591, 2.062, 8.775], [7.406, 2.559, 9.347], [2.102, 1.363, 6.424], [1.678, 7.81, 5.316], [0.921, 2.045, 10.335], [2.864, 3.474, 11.464], [9.574, 1.588, 8.432], [8.791, 0.908, 10.787], [6.79, 3.948, 9.827], [9.38, 4.849, 11.315], [5.462, 3.835, 10.745], [1.025, 2.388, 5.758], [9.637, 4.157, 6.506], [4.038, 8.484, 5.968], [7.383, 0.137, 8.382], [5.687, 0.768, 6.573], [4.626, 7.627, 11.137], [4.046, 4.49, 11.163], [10.294, 5.685, 10.239], [10.448, 8.305, 9.048], [4.628, 1.0, 9.727], [7.936, 4.691, 10.653], [1.365, 6.654, 7.696], [8.922, 6.267, 8.127], [8.515, 7.553, 10.618], [2.314, 7.827, 9.975], [2.509, 8.99, 6.074], [8.143, 10.149, 15.618], [2.26, 10.498, 5.548], [3.263, 1.044, 10.544], [4.19, 7.248, 8.344], [8.236, 1.189, 9.25], [9.948, 6.637, 5.781], [6.011, 10.142, 7.715], [7.526, 5.428, 6.087], [3.741, 7.085, 9.875], [5.747, 3.474, 6.488], [6.518, 10.402, 13.166], [4.978, 2.168, 7.028], [4.301, 5.407, 12.513], [9.726, 3.348, 11.869], [4.911, 2.234, 8.671], [9.001, 5.64, 6.635], [6.704, 6.45, 12.19], [5.216, 6.1, 6.448], [1.629, 1.094, 7.972], [8.843, 1.972, 12.014], [0.963, 3.523, 8.135], [5.159, 6.812, 12.443], [9.537, 6.966, 9.469], [6.11, 1.14, 12.321], [2.2, 1.974, 11.352], [8.184, 7.128, 12.172], [3.565, 5.492, 10.011], [1.729, 1.55, 12.792], [9.486, 1.277, 13.393], [6.573, 4.87, 8.541], [2.074, 9.091, 7.626], [8.236, 8.163, 13.384], [5.867, 0.838, 10.745], [9.214, 5.89, 12.558], [4.787, 1.898, 12.854], [9.96, 5.212, 15.682], [6.244, 4.941, 6.934], [4.938, 7.596, 6.976], [1.471, 7.997, 8.622], [6.199, 8.6, 7.248], [1.042, 6.544, 6.097], [1.518, 5.007, 5.813], [0.704, 3.779, 6.533], [9.92, 9.252, 19.172], [6.659, 2.19, 18.531], [6.32, 6.67, 21.445], [9.82, 4.147, 21.255], [6.16, 4.072, 19.078], [8.07, 5.554, 21.737], [8.066, 9.434, 23.19], [9.498, 2.199, 18.55], [6.32, 4.145, 21.253], [8.128, 4.952, 19.541], [2.819, 6.669, 21.446], [1.38, 3.041, 18.77], [4.569, 5.555, 21.737], [1.068, 0.307, 21.722], [8.073, 6.995, 23.257], [8.115, 10.276, 19.517], [9.819, 1.426, 21.437], [5.242, 7.499, 13.92], [7.106, 7.48, 18.91], [0.081, 6.744, 15.787], [4.6, 5.316, 19.642], [4.567, 9.434, 23.194], [4.57, 6.994, 23.26], [1.02, 5.475, 19.552], [6.317, 9.398, 21.241], [4.568, 4.181, 23.206], [9.82, 6.672, 21.435], [4.567, 1.739, 23.251], [9.82, 9.401, 21.239], [6.32, 8.144, 22.827], [4.712, 2.96, 14.459], [4.548, 0.198, 19.607], [2.819, 9.395, 21.24], [7.956, 6.441, 17.533], [9.95, 4.001, 19.158], [9.932, 5.026, 17.392], [6.244, 10.291, 17.594], [1.068, 5.555, 21.736], [9.82, 8.142, 22.822], [1.07, 4.181, 23.208], [1.069, 1.738, 23.253], [4.274, 3.091, 18.473], [2.819, 8.144, 22.828], [2.818, 1.422, 21.435], [2.378, 5.398, 17.288], [4.787, 1.286, 17.721], [9.819, 2.888, 22.835], [6.319, 2.887, 22.833], [2.822, 0.541, 17.66], [0.998, 6.813, 17.774], [8.068, 4.18, 23.209], [2.494, 8.218, 17.097], [2.818, 4.145, 21.252], [5.469, 2.009, 16.019], [2.942, 3.47, 14.974], [4.568, 0.306, 21.721], [1.064, 6.994, 23.257], [6.319, 1.422, 21.439], [7.99, 0.923, 17.635], [2.879, 4.448, 18.977], [8.069, 1.739, 23.255], [2.867, 9.375, 19.016], [0.994, 0.164, 19.562], [5.996, 4.362, 14.588], [9.601, 7.582, 18.134], [1.068, 9.433, 23.193], [0.916, 1.352, 17.84], [8.069, 0.308, 21.722], [8.509, 2.057, 16.044], [4.371, 8.174, 19.058], [6.095, 9.084, 19.199], [2.819, 2.888, 22.831], [0.586, 1.545, 15.806], [8.405, 5.17, 15.383], [9.262, 8.078, 15.003], [1.332, 2.65, 14.257], [7.32, 2.298, 12.412], [7.278, 3.563, 15.812], [4.894, 6.696, 16.385], [2.258, 5.216, 15.234], [3.781, 7.867, 15.715], [7.519, 7.551, 15.983], [4.574, 9.435, 15.472], [9.914, 10.394, 17.481], [10.53, 9.598, 14.763], [6.558, 9.109, 14.492], [1.226, 8.172, 19.277], [0.488, 4.323, 14.891], [6.448, 6.176, 14.953], [9.621, 0.567, 15.052], [2.68, 7.019, 14.591], [6.714, 4.804, 17.356]]}, "run_times": ["melt and quench of 2 cells with the learned potential PET-MAD, 64 runs (164 atoms): 1,999 to 5,488 s each on 4 vCPUs (AMD EPYC, Intel Xeon).", "r²SCAN relaxation, 128 runs (164 atoms): 104 to 896 s each on 16 vCPUs (AMD EPYC, Intel Xeon).", "HSE06 single point, 4 runs (164 atoms): 408 to 715 s each on 16 vCPUs (AMD EPYC, Intel Xeon)."]}